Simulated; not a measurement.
{"formula": "Cs2CrBr2Cl2", "space_group": "Cmce", "property": "relaxed structure and formation energy", "method": {"name": "r²SCAN+U+rVV10 (U = 1 eV on Cr)", "program": "dft", "known_error": "On oxides and halides with a U in our tests, it missed measured formation enthalpies by 0.03 eV per atom and volumes by 2% on average. Its competing phases and elements may have used any of our builds. Put on one zero, their energies agreed within 0.13 meV per atom in nine of ten, but about one magnetic run in fifty ended in another state."}, "notes": ["A learned potential took the relaxation's first steps, and DFT finished it. No distortion of lower symmetry was looked for, except any that an order of spins or orbitals brings, so the crystal may be unstable against one.", "The hull is built from a list of measured and predicted phases of these elements, in the same method. Most of those were relaxed by a learned potential and then loosely by DFT, which in a few left the potential's cell as it was.", "The energies of the metals with a U, and of O₂, F₂ and Cl₂, each have a shift that is fitted to measured formation enthalpies.", "The formation energy is relative to bcc Cs, Cr's fitted energy, solid Br₂ and Cl₂'s fitted energy.", "Our list of phases has no other structure of this formula, so none was compared.", "In our tests on five chlorides and bromides, the gap in r²SCAN with a U was up to 1.5 eV too narrow.", "r²SCAN+U+rVV10 can choose the wrong magnetic order, or give one to a crystal that really has none."], "caution": "Some of these results are doubtful; see the notes after them.", "structure": {"cell": {"a": 17.071, "b": 7.387, "c": 7.387}, "sites": [["Cs", "8d", 0.3631, 0, 0], ["Cr", "4a", 0, 0, 0], ["Br", "8d", 0.1519, 0, 0], ["Cl", "8f", 0, 0.2294, 0.2294]], "relaxed_in": "r²SCAN+U+rVV10 (U = 1 eV on Cr)", "before_relaxation": {"source": "a calculated one, made by putting other elements into a structure from the Materials Project or the Crystallography Open Database and relaxing it with the learned potential PET-OMat", "space_group": "Cmce", "cell": {"a": 17.506, "b": 7.637, "c": 7.638}, "sites": [["Cs", "8d", 0.3654, 0, 0], ["Cr", "4a", 0, 0, 0], ["Br", "8d", 0.1479, 0, 0], ["Cl", "8f", 0, 0.221, 0.2203]]}}, "values": {"formation_energy_eV_per_atom": -1.806, "energy_above_hull_meV_per_atom": 0, "band_gap_eV": 1.61, "gap_is_direct": false, "least_direct_gap_eV": 1.63, "density_g_per_cm3": 3.91, "volume_Å3_per_atom": 33.27, "magnetic_order": "ferromagnetic", "kind_of_order_is_decided_in_this_method": false, "net_moment_μB_per_formula_unit": 4.0, "dimensions_of_bonding": 3, "is_polar": false, "nearest_neighbours_Å": {"Cr–Cl": 2.4, "Cr–Br": 2.59, "Cs–Cl": 3.51}, "neighbours": {"Cs": "4 Cl at 3.51 Å and 5 Br (1 at 3.61 and 4 at 3.70 Å)", "Cr": "4 Cl (2 at 2.40 and 2 at 2.83 Å) and 2 Br at 2.59 Å [CrCl₄Br₂ octahedron, uneven bonds]", "Br": "1 Cr at 2.59 Å and 5 Cs (1 at 3.61 and 4 at 3.70 Å)", "Cl": "2 Cr at 2.40 and 2.83 Å (180° apart) and 4 Cs at 3.51 Å"}, "lowest_mixture_of_other_formulas": [{"formula": "CsCrCl3", "space_group": "C2/c", "share_of_atoms": 0.476, "formation_energy_eV_per_atom": -1.8, "structure_is_from": "the Materials Project"}, {"formula": "CsBr", "space_group": "Pm-3m", "share_of_atoms": 0.286, "formation_energy_eV_per_atom": -2.06, "structure_is_from": "the Materials Project"}, {"formula": "CsCrBr3", "space_group": "C2/c", "share_of_atoms": 0.238, "formation_energy_eV_per_atom": -1.456, "structure_is_from": "the Materials Project"}], "energy_above_that_mixture_meV_per_atom": -13}, "notes_on_the_results": {"notes": ["Through its 2 Br and 4 Cl, Cr shares corners with 4 Cr (Cr–Cl–Cr 180°). That count leaves out Cs.", "The magnetic order is undecided, since the lowest states are too close to rank with confidence.", "The gap depends on the order: in r²SCAN+U+rVV10 and on the same k-points, another state, with opposed spins and no net moment, has a gap that is 0.05 eV wider.", "Occupations of the d shells' natural orbitals, out of 1 for each spin, with U = 1 eV on Cr: Cr, majority 0.99 × 3, 0.95, 0.33 and minority 0.16, 0.07, 0.05, 0.04, 0.03.", "The electrons with a U may settle in several states, and this is the lowest that a search found in this cell.", "The band gap is indirect, from a point near k = (1, 0.33, 0) to a point near k = (0, 0.57, 0). At their nearest, the two edges' k-points lie 0.08 Å⁻¹ apart. Both edges of the gap belong to the majority spin. The least direct gap within one spin lies at a point near k = (1, 0.33, 0). Here k is in the reciprocal axes of the conventional cell."]}, "run_times": {"relaxation_and_ground_state": ["The learned potential PET-OMat, first guess at the structure, which DFT may not use (14 atoms): 8 s on 4 vCPUs (AMD EPYC).", "r²SCAN+U+rVV10 single point, 8 runs (spin-polarised): from 10 s (14 atoms, 3×3×3 k-mesh) to 36 s (28 atoms, 12 k-points, light settings) on 4 vCPUs, summing to 3.2 min.", "r²SCAN+U+rVV10 single point, 6 runs (spin-polarised): from 8 s (14 atoms, 3×3×3 k-mesh, light settings) to 15 s (14 atoms, 90 k-points) on 16 vCPUs (AMD EPYC), summing to 78 s.", "r²SCAN+U+rVV10 single point (28 atoms, 48 k-points, spin-polarised): 4 s on one H100 GPU.", "r²SCAN+U+rVV10 search for the lowest filling of the orbitals, 2 runs (14 atoms, 6 k-points, spin-polarised, light settings): 18 to 26 s each on 4 vCPUs.", "r²SCAN+U+rVV10 relaxation (14 atoms, 3×3×3 k-mesh, spin-polarised, 7 steps): 13 s on 16 vCPUs (AMD EPYC).", "r²SCAN+U+rVV10 single point, 3 runs (spin-polarised, light settings): from 20 s (28 atoms, 18 k-points) to 61 s (56 atoms, 16 k-points) on 16 vCPUs (Intel Xeon), summing to 1.7 min.", "r²SCAN+U+rVV10 single point (14 atoms, 36 k-points, spin-polarised, light settings): 15 s on 4 vCPUs (Intel Xeon).", "r²SCAN+U+rVV10 single point with band energies, 4 runs (14 atoms, 96 k-points, spin-polarised): from 9 s (bands at 4 k-points) to 35 s (bands at 48 k-points) on 16 vCPUs, summing to 89 s.", "Together these used 93 vCPU-minutes and 4 s of an H100."]}}